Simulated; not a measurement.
{"formula": "Ba2NbWO6", "space_group": "Fm-3m", "property": "surface energy and band edges", "of": {"face": "(1 1 1)", "termination": "half a plane of W, with BaO3 at 1.21 Å beneath it as cut"}, "method": {"name": "r²SCAN+U (U = 3 eV on W) on a slab, with HSE06 for the band edges that are marked so", "program": "dft"}, "notes": ["The cut leaves half of one plane on each side, and a face that ends in a whole plane can have very different values.", "With a U, the d or f electrons at a face may have several states, and no other was sought.", "The slab is bare and stoichiometric. A learned potential (PET-OMat) chose its cut and starting positions, from which r²SCAN+U relaxed it, with its middle held.", "The values leave out spin–orbit coupling.", "The remaining notes are on the crystal's structure and ground state.", "The gap in r²SCAN+U may be too narrow, but a U on Mo or W can also open a gap in a crystal that is really a metal.", "The magnetic orders were compared without spin–orbit coupling, which is strong on W, and can change which is lowest.", "r²SCAN+U can choose the wrong magnetic order, or give one to a crystal that really has none."], "caution": "Some of these results are doubtful; see the notes after them.", "values": {"surface_energy_J_per_m2": null, "ionisation_energy_eV": null, "electron_affinity_eV": null}, "structure": {"cell": {"a": 8.22}, "sites": [["Ba", "8c", 0.25, 0.25, 0.25], ["Nb", "4a", 0, 0, 0], ["W", "4b", 0.5, 0.5, 0.5], ["O", "24e", 0.2435, 0, 0]], "relaxed_in": "r²SCAN+U (U = 3 eV on W)", "starting_structure": "a calculated one from the Alexandria database", "slab": {"atoms": 100, "thickness_A": 23.7, "surface_cell": {"a": 5.82, "b": 10.06, "gamma": 90.0}}}, "ground_state": {"method": "r²SCAN+U", "program": "dft", "energy_above_hull_meV_per_atom": 30, "magnetic_order": "antiferromagnetic"}, "notes_on_the_results": {"notes": ["Those differ slightly, which adds to the error of any difference between the runs, and can by itself fail a check.", "The slab, or the cell that it's set against, may not have kept the crystal's state of spins and orbitals. So its figures are unreliable, and none is given as a value.", "The cut breaks 20.5 Ba–O (2.91 Å) and 10.3 W–O (2.10 to 2.11 Å) bonds per nm², for the two new faces together.", "The remaining notes are on the crystal's structure and ground state.", "The lowest calculated mixture of competing phases rests on the fitted energy of W, with which that metal's compounds are usually off by 0.1 eV for each of its atoms, and seldom by over 0.3. Alloys and other metal-rich compounds of W are left out in r²SCAN+U, and one of them might lower the mixture."], "on_the_method": {"known_error": "None applies, since it gives no value."}}, "run_times": {"this_property": ["The learned potential PET-OMat, first guess at the structure, which DFT may not use (20 atoms): 14 s on 4 vCPUs (AMD EPYC).", "The learned potential PET-OMat, screening and relaxations of candidate slabs, 4 runs: from 81 s (at most 96 atoms, 1 face) to 4.1 min (at most 200 atoms, 2 faces) on 16 vCPUs (Intel Xeon), summing to 10 min.", "r²SCAN+U single point, 2 runs (60 atoms, spin-polarised, cell with vacuum): 5.2 min (25 k-points) and 32 min (100 k-points) on 16 vCPUs (Intel Xeon).", "r²SCAN+U single point, 3 runs (20 atoms, spin-polarised): from 25 s (5×5×5 k-mesh) to 48 s (120 k-points) on 4 vCPUs (Intel Xeon), summing to 2.0 min.", "r²SCAN+U single point, 16 runs (spin-polarised): from 28 s (40 atoms, 6 k-points, cell with vacuum) to 19 min (100 atoms, 15 k-points, cell with vacuum) on 16 vCPUs, summing to 82 min.", "r²SCAN+U relaxation in a fixed cell, 10 runs (spin-polarised, cell with vacuum): from 86 s (40 atoms, 12 k-points, 7 steps) to 23 min (100 atoms, 12 k-points, 16 steps) on 16 vCPUs (Intel Xeon), summing to 65 min.", "HSE06 single point with band energies (20 atoms, 32 k-points, bands at 1 k-point, spin-polarised): 31 s on 16 vCPUs (AMD EPYC).", "PBEsol+U single point (20 atoms, 8 k-points, spin-polarised): 7 s on 4 vCPUs (AMD EPYC).", "HSE06 single point, 5 runs (spin-polarised): from 19 s (20 atoms, 32 k-points) to 16 min (60 atoms, 8 k-points, cell with vacuum) on 16 vCPUs, summing to 39 min.", "r²SCAN+U single point with band energies, 2 runs (20 atoms, bands at 1 k-point, spin-polarised): 18 s (32 k-points) and 23 s (64 k-points) on 4 vCPUs (Intel Xeon).", "r²SCAN+U single point with band energies, 2 runs (spin-polarised, cell with vacuum): 5.2 min (60 atoms, 20 k-points, bands at 22 k-points) and 7.3 min (100 atoms, 15 k-points, bands at 18 k-points) on 16 vCPUs (Intel Xeon).", "Together these used 66 vCPU-hours.", "These runs were for 5 cuts of its faces together."]}}